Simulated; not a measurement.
{"formula": "Ag5Au", "space_group": "P4/mmm", "property": "Mössbauer parameters", "of": {"nucleus": "197Au"}, "method": {"name": "r²SCAN", "program": "dft", "known_error": "Those of linear gold(I) were 11 to 38% too small, and those of square-planar gold(III) up to 1.9 mm/s off, most of all where the measured one is near zero."}, "notes": ["Spin–orbit coupling is left out, which can move the gradients at and beside Au. In our tests it moved some heavy elements' by next to nothing, and Bi's in Bi₂Se₃ by over half."], "caution": "The crystal's structure or ground state is in some doubt; see the notes after the results.", "structure": {"cell": {"a": 2.897, "c": 12.383}, "sites": [["Ag", "1a", 0, 0, 0], ["Ag", "2g", 0, 0, 0.3326], ["Ag", "2h", 0.5, 0.5, 0.1664], ["Au", "1d", 0.5, 0.5, 0.5]], "relaxed_in": "r²SCAN", "starting_structure": "a calculated one from the Alexandria database"}, "values": {"sites": {"Au": {"isomer_shift_mm_per_s": null, "quadrupole_splitting_mm_per_s": 0.51, "Vzz_1e21_V_per_m2": 4.83, "asymmetry": 0, "Vzz_axis": "along c"}}}, "ground_state": {"method": "r²SCAN", "program": "dft", "energy_above_hull_meV_per_atom": 15, "magnetic_order": "none"}, "notes_on_the_results": {"notes": ["The parameters are for atoms at rest. Velocities are for the γ ray of 77.3 keV. The splitting has the sign of eQVzz, for the ground level's tabulated quadrupole moment Q of +547 mb (Stone, IAEA, INDC(NDS)-0833, 2021).", "At Au the isomer shift comes out as +0.73 mm/s.", "At Au, a coarser mesh of k-points changes the quadrupole splitting by 0.04 mm/s.", "By Löwdin's projections in the DFT code, Au's d orbitals hold 9.80 electrons, and dxy + dx²−y² − (dxz + dyz)/2 − dz² is −0.01, with z along the axis of Vzz. These counts move charge from anions to cations, so they compare only between sites with like neighbours, and to about 0.03 electron. A positive imbalance makes Vzz more positive, but uneven p orbitals, which aren't counted, often outweigh it.", "The isomer shift is against a source in Pt, from the density at the nucleus by a straight line that is fitted to the measured shifts of 12 sites. It misses those by nearly a fifth of their range, so the shift isn't given as a value.", "The remaining notes are on the crystal's structure and ground state.", "Another structure of this formula, one from Alexandria in space group Cmmm, lies 11 meV per atom below the crystal."]}, "run_times": {"this_property": ["r²SCAN single point with electric field gradients (6 atoms, 3,920 k-points): 88 s on 4 vCPUs (Intel Xeon).", "r²SCAN single point with electric field gradients on a coarser k-mesh as a check (6 atoms, 1,936 k-points): 46 s on 4 vCPUs (Intel Xeon).", "r²SCAN single point (6 atoms, 864 k-points): 22 s on 4 vCPUs (Intel Xeon).", "Together these used 10 vCPU-minutes."]}}